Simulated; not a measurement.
{"step": "cyclo[C(CH3)(O)CHCHCHCH]* → cyclo[C(CH3)(O)CHCCHCH]* + H*", "face": "Rh(100)", "about": "Part of a network of reactions for the thermal atomic layer deposition of Rh on itself. The slab was cut from the crystal at rev-vdW-DF2's lattice (a = 3.811 Å), and is 7.6 Å thick, with its lowest 60% of atoms held. In rev-vdW-DF2 its surface energy is 14% above that of the lowest face that was tried, (111). In rev-vdW-DF2's tests of this slab with Cl, CO and an adatom, a finer k-mesh than the energies' moved an energy of adsorption by up to 0.01 eV (0.6%), a wider cell (where the site was the same) by 0.007 eV (0.4%), and more held layers by 0.02 eV (1.1%), where the percentages are of those energies' mean size.", "method": "Plane-wave PAW DFT in our DFT code. rev-vdW-DF2 made the structures and vibrations, from starts that learned potentials proposed, and r²SCAN+rVV10, optB88-vdW and RPBE are single points on those structures. optB88-vdW is close kin to rev-vdW-DF2, so their agreement shows little, and RPBE has no dispersion, so it binds large fragments too weakly. A star marks what is adsorbed. Each fragment is alone in its cell on a clean face, where a film that grows is crowded and rough. Energies are electronic, with no zero-point energy unless they say so. The slab is Rh80, with its lowest 48 atoms held, in a cell of 1.16 nm² by 25 Å, with a dipole correction. Its k-mesh is 2×2 shifted for structures and 3×3 for energies, which are extrapolated from a Gaussian smearing of 0.2 eV. Each energy had a search for lower electronic states. rev-vdW-DF2's also tested for a magnet, and the other methods have spin only where it found one. Wavenumbers are with the slab held still, so by the reduced mass the stretch of a bond to one of its atoms is too low, by up to about half where that atom is much the lighter. Reactants and products are each at their lowest found, and apart, from runs that aren't among those timed here. Atoms count as bonded within 1.22 times the sum of their covalent radii plus 0.1 Å, and hollows of different stacking aren't told apart.", "search": "The learned potential PET-MAD began 18 scans and 40 guesses with the bonds half made, and refined the lowest, which it also tried at 24 other places. Another learned potential climbed from 32 copies of the lowest tops. DFT tried 1 of the lowest paths, and a lower one may exist. Moves between sites and conformers are taken to be faster than the step. One calculator jumped between all these structures, which is the likely cause of any warning on its trajectory's energy.", "known_errors": ["Against 15 barriers of small molecules on Ru, Rh, Ir and NiAl, derived from measurements (three are those of functionals that match molecular beams, one of them RPBE), the mean absolute error was 0.41 eV (46% of the mean size) in rev-vdW-DF2, 0.50 (55%) in r²SCAN+rVV10, 0.35 (39%) in optB88-vdW and 0.16 (18%) in RPBE. On average rev-vdW-DF2 put the 7 from the gas 0.56 eV (77%) too low, the 5 splittings on the surface 0.29 eV (31%) too low and the 3 recombinations 0.28 eV (22%) too high. In rev-vdW-DF2, 29 differences between them of over 0.2 eV (0.87 on average) were 58% off, and 86% had the right sign. So rev-vdW-DF2 missed our pass mark (0.2 eV and 25%, with differences under 50% off and 85% right in sign). RPBE met it. Trends between faces are barely tested. No measured case had a halogen, a precursor or a large ligand, or was on Mo or a silicide.", "A random 162 steps were searched again on PET-MAD alone, about three times as hard and from another seed. In rev-vdW-DF2 its top was over 0.1 eV lower (about 14% of a typical barrier) in 24, and that much higher in 11. Only 10 of the lower ones were converged saddles that lead to the products, and those were at most 0.5 eV lower.", "As a test of the program alone, VASP made r²SCAN+rVV10 single points on the same structures for 1099 steps of smaller fragments without spin. Its barriers differed from our DFT code's by a mean 0.004 eV (0.6% of their mean size), and by at most 0.03."], "outcome": "The top is a saddle that was converged on DFT's forces, with a negative curvature along its mode. DFT relaxations from its two sides gave the structures before and after it. Those could stop at 0.05 eV/Å, so either may be a shelf and no true minimum.", "top_above_the_reactants_eV": {"rev-vdW-DF2": 0.9, "r²SCAN+rVV10": 0.9, "optB88-vdW": 1.0, "RPBE": 1.02, "range": "0.12 eV, 13% of their mean size (0.10 eV without RPBE)"}, "reaction_energy_eV": {"rev-vdW-DF2": 0.45, "r²SCAN+rVV10": 0.39, "optB88-vdW": 0.54, "RPBE": 0.58, "range": "0.19 eV, 39% of their mean size (0.15 eV without RPBE)", "signs": "agree"}, "rates": {"about": "By transition-state theory, at kT/h over the highest in free energy of the top and the two sides, with no tunnelling, diffusion or count of equivalent paths. Where two fragments meet, a constant is per site, and is to be multiplied by both coverages. The adsorbate's atoms vibrate harmonically on a rigid slab, with imaginary modes and those under 50 cm⁻¹ raised to that, which understates the entropy of what is loosely bound.", "°C": [200, 300, 400], "forward": {"rev-vdW-DF2_zero_point_change_to_the_top_eV": -0.2, "rev-vdW-DF2_prefactor_over_the_top_at_300_°C_per_s": "8.7e+12", "log10_rate_constant_per_s": {"rev-vdW-DF2": [5.4, 6.8, 7.8], "r²SCAN+rVV10": [5.4, 6.8, 7.8], "optB88-vdW": [4.3, 5.9, 7.0], "RPBE": [4.1, 5.7, 6.9], "range": [1.3, 1.1, 0.9], "range_without_RPBE": [1.1, 0.9, 0.8]}}, "backward": {"rev-vdW-DF2_zero_point_change_to_the_top_eV": -0.02, "rev-vdW-DF2_prefactor_over_the_top_at_300_°C_per_s": "8.8e+12", "log10_rate_constant_per_s": {"rev-vdW-DF2": [8.2, 9.1, 9.7], "r²SCAN+rVV10": [7.7, 8.6, 9.3], "optB88-vdW": [8.2, 9.0, 9.7], "RPBE": [8.4, 9.2, 9.8], "range": [0.7, 0.6, 0.5], "range_without_RPBE": [0.5, 0.5, 0.4]}}}, "in_rev-vdW-DF2": {"apart": {"cyclo[C(CH3)(O)CHCHCHCH]*": "O to 2 Rh; C to 1 Rh (×4)", "cyclo[C(CH3)(O)CHCCHCH]*": "O to 2 Rh; C to 1 Rh (×2); C to 2 Rh (×2)", "H*": "H to 2 Rh"}, "along_the_path": {"before": {"eV_against_the_top_on_the_structures_mesh": -0.89, "parting_C11–H12_Å": 1.1, "bonded": "O to 2 Rh; C to 1 Rh (×4)"}, "top": {"eV_against_the_top_on_the_structures_mesh": 0.0, "parting_C11–H12_Å": 1.7, "bonded": "O to 2 Rh; C to 1 Rh (×2); C to 2 Rh (×2); H to 1 Rh"}, "after": {"eV_against_the_top_on_the_structures_mesh": -0.52, "parting_C11–H12_Å": 2.94, "bonded": "O to 2 Rh; C to 1 Rh (×2); C to 2 Rh (×2); H to 2 Rh"}}, "at_the_top": {"bonds_to_the_slab_Å": {"O6–Rh(s)": [2.08, 2.15], "C7–Rh(s)": [2.09], "C9–Rh(s)": [2.18, 2.44], "C11–Rh(s)": [2.07, 2.15], "H12–Rh(s)": [1.62], "C13–Rh(s)": [2.06]}, "own_bonds_Å": {"C1–C5": 1.52, "C5–O6": 1.47, "C5–C7": 1.53, "C7–C9": 1.45, "C9–C11": 1.48, "C5–C13": 1.55, "C11–C13": 1.45}, "bader_charge_e": -0.71, "bader_charges_e": {"C1": 0.03, "C5": 0.45, "O6": -0.9, "C7": -0.09, "C9": -0.15, "C11": -0.17, "C13": -0.1}, "work_function_eV": {"clean": 5.37, "with_it": 4.64}, "d_band_centre_of_the_bonded_atoms_when_clean_eV": -1.69, "largest_move_of_a_slab_atom_Å": 0.28, "wavenumbers_cm-1": "795i 131 150 203 211 239 272 314 318 357 434 470 483 572 597 614 716 758 777 787 832 879 905 955 1001 1019 1094 1119 1140 1225 1251 1285 1345 1424 1432 1834 2855 2942 3013 3022 3051 3057", "structure_Å": "C1 0.00 0.00 3.88; H2 -0.85 0.64 4.15; H3 0.93 0.56 4.06; H4 -0.01 -0.89 4.54; C5 -0.09 -0.42 2.42; O6 -0.10 0.84 1.65; C7 -1.34 -1.25 2.13; H8 -2.26 -1.02 2.67; C9 -0.96 -2.60 1.77; H10 -1.53 -3.49 2.12; C11 0.50 -2.64 1.56; H12 1.28 -4.12 1.89; C13 1.06 -1.38 2.02; H14 2.03 -1.28 2.50; Rh(s) -1.54 1.25 0.11; Rh(s) 1.21 1.24 0.09; Rh(s) -1.61 -1.41 0.06; Rh(s) -1.59 -4.17 0.02; Rh(s) 1.20 -1.38 -0.04; Rh(s) 1.19 -4.11 0.28"}}, "run_times": ["a search for a fragment's poses with the learned potential PET-MAD (94 atoms): 723 s on 16 vCPUs (AMD EPYC).", "a search for a step's saddles with the learned potential PET-MAD (94 atoms): 651 s on 16 vCPUs (AMD EPYC).", "rev-vdW-DF2 search for a saddle and its ends in our DFT code, with the learned potential PET-MAD choosing the steps (94 atoms): 769 s on 16 vCPUs (AMD EPYC).", "rev-vdW-DF2 relaxation of a slab in our DFT code (80 atoms): 67 s on 16 vCPUs (Intel Xeon).", "rev-vdW-DF2 single point on a slab in our DFT code, with a search for lower electronic states, 3 runs (80 to 94 atoms): 36 to 949 s each on 16 vCPUs (AMD EPYC, Intel Xeon).", "r²SCAN+rVV10 single point on a slab in our DFT code, with a search for lower electronic states, 2 runs (80 to 94 atoms): 157 to 201 s each on 16 vCPUs (AMD EPYC).", "optB88-vdW single point on a slab in our DFT code, with a search for lower electronic states, 2 runs (80 to 94 atoms): 94 to 129 s each on 16 vCPUs (Intel Xeon).", "RPBE single point on a slab in our DFT code, with a search for lower electronic states, 2 runs (80 to 94 atoms): 111 to 153 s each on 16 vCPUs (Intel Xeon).", "searches for saddles and their ends with a learned potential, and not DFT (94 atoms): 14 s on one shared H100.", "rev-vdW-DF2 force constants of an adsorbate by finite differences in our DFT code, 3 runs (94 atoms): 803 to 1,455 s each on 16 vCPUs (Intel Xeon)."]}